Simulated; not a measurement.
{"formula": "BaAg(SO4)2", "space_group": "P-1", "property": "band gap", "method": {"name": "HSE06, without phonons or spin–orbit coupling", "program": "dft", "known_error": "We have no test on such magnets, and in our tests on 44 magnetic insulators of 3d metals HSE06 missed the measured gap by 0.7 eV on average."}, "notes": ["Whether the gap is direct is judged in the zone of the magnetic cell, which is twice as large as the crystal's primitive cell and folds its bands.", "The remaining notes are on the crystal's structure and ground state.", "r²SCAN can choose the wrong magnetic order, or give one to a crystal that really has none."], "values": {"band_gap_eV": 2.12, "gap_type": "indirect", "least_direct_gap_eV": 2.16, "sizes_of_the_largest_moments_within_atomic_spheres_μB": {"Ag": 0.58}}, "structure": {"cell": {"a": 4.922, "b": 5.02, "c": 7.963, "alpha": 87.28, "beta": 72.91, "gamma": 61.12}, "sites": [["Ag", "1a", 0, 0, 0], ["Ba", "1g", 0, 0.5, 0.5], ["S", "2i", 0.4781, 0.7736, 0.2454], ["O", "2i", 0.1926, 0.2509, 0.815], ["O", "2i", 0.2431, 0.0442, 0.179], ["O", "2i", 0.3629, 0.8302, 0.4418], ["O", "2i", 0.4929, 0.4916, 0.1918]], "relaxed_in": "r²SCAN", "starting_structure": "a calculated one from the Alexandria database"}, "ground_state": {"method": "r²SCAN", "program": "dft", "energy_above_hull_meV_per_atom": 25, "band_gap_eV": 0.8, "magnetic_order": "antiferromagnetic"}, "notes_on_the_results": {"notes": ["The remaining notes are on the crystal's structure and ground state.", "The crystal's relaxation began in space group R-3 with 12 atoms in the primitive cell, and didn't keep that symmetry."]}, "run_times": {"this_property": ["HSE06 single point with band energies (24 atoms, 24 k-points, bands at 7 k-points, spin-polarised): 50 s on 16 vCPUs (AMD EPYC)."]}}